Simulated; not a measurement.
{"material": "amorphous SiO₂/largely crystalline HfO₂ with an oxide layer of 50% Mo and 50% Pm", "family": "dipole layers between amorphous silica and largely crystalline hafnia", "design": {"dopant": "Mo", "codopant": "Pm", "share": 50}, "added_cations_1e14_per_cm2": {"Mo": 3.63, "Pm": 3.63}, "method": "Learned potentials made this structure. NEP89 quenched the two films, and PET-MAD relaxed them, and then, with every mass set to 25 u, melted the middle of the stack at 5000 K, held it at 3200 K for 4.5 ps, cooled it to 1400 K in 9 ps and then to 100 K, and relaxed it. r²SCAN in our DFT code at 500 eV (PAW, Γ point, dipole correction) then relaxed it for up to 12 steps, towards 0.12 eV/Å. Atoms tagged 0 stayed where the potentials put them, and those tagged 2 moved as one body. The undoped stacks' and crystalline oxides' values were calculated beforehand in our DFT code, with the same PAW files. A threshold shift is the vacuum step of a blank, which is the same stack with a layer of HfO₂, less this stack's. The learned potential is poor for open 4f shells, so it melted La in place of Pm, and only the DFT relaxation tells the two apart. There Pm is trivalent, with its 4f electrons held in the core, so their levels are left out of the gap.", "check_against_measurements": "This method missed its check: for six elements, differences between mean shifts were 0.32 V off, where 0.25 was allowed and predicting no change gives 0.44. That supports a large change's direction, and not its size. The other quantities are unchecked. No measured shift was compared for Mo. No measured shift was compared for Pm.", "limits": "There is no silicon channel, gate metal or fixed charge, and the layer was put at the interface by hand. The potentials have no explicit long-range electrostatics. PET-MAD's energies favour large dipoles more than r²SCAN's do, so it probably exaggerates differences between layers. The slab's free faces can set its gap. The melt's height is fixed by an assumed volume for each oxide, which the added thickness mostly repeats.", "note": "This is one small glass. Its step scatters from glass to glass by 0.6 to 1.2 V, depending on the layer, so only the mean of many is a prediction. A state's shares are as our DFT code divides it among the atoms, and another division would give other shares.", "caution": "Some of these results are doubtful; see the notes after them.", "zero_of_the_shifts": "The blank only adds HfO₂ to HfO₂, which should shift nothing, yet its vacuum step lies 0.26 ± 0.05 V from that of the stack with no layer, for an unknown cause. So the zero of these shifts is unsure by about that much, and those from the blank were mostly more negative than the measured ones.", "threshold_shift_of_all_cells_V": {"mean": -0.366, "standard_error": 0.074, "cells": 124, "mean_from_the_stack_with_no_layer": -0.095}, "r2SCAN": {"vacuum_step_hafnia_less_silica_eV": -0.135, "slab_gap_eV": 2.439, "highest_filled_state_shares": {"O": 0.95, "Si": 0.0, "Hf": 0.04, "Pm": 0.0, "Mo": 0.0}, "lowest_empty_state_shares": {"O": 0.41, "Si": 0.0, "Hf": 0.0, "Pm": 0.02, "Mo": 0.56}, "threshold_shift_V": -1.526, "largest_force_left_eV_per_angstrom": 0.096, "dopants": {"Mo": {"effective_coordination_number": 3.84, "oxygen_bond_angstrom": 1.774, "share_of_its_oxygens_on_Si": 0.06, "share_of_its_oxygens_on_Hf": 0.31}, "Pm": {"effective_coordination_number": 6.18, "oxygen_bond_angstrom": 2.413, "share_of_its_oxygens_on_Si": 0.12, "share_of_its_oxygens_on_Hf": 0.58}}, "Si_O_Si_bridges": 47, "oxygens_on_one_Si": 2, "O_O_bonds": 0}, "structure_from_the_learned_potentials": {"cell_angstrom": [10.5, 10.5, 30.0], "elements": "O O O O O O Si O O O O Si O Si O O O O O O Si Si O O O Si O O Si Si O O Si O O O Si Si O O O Si O Si O Si O O O O O Si Si Si O O Si Si O Si O Si O Si O O O Si O O O Si O Hf Hf O O Hf O Hf Hf O O Hf O O Hf O O O O O Hf Hf Hf O O O O O O Hf O Hf O O O Hf O Hf O Hf Hf Hf O O Hf O O O O O O Hf O O O O O O O O Hf O O O Hf Hf O O Hf Hf O O O O O O O O O O O Pm O O Pm O O O Mo O O Mo Pm Mo Pm Mo O O", "tags": "01110010100100101010101110010100001011001011010001100111001001001101110112221122112222222111111122212222122211122111112121111222112112212122211111111111111111111111111111", "positions_angstrom": [[5.513, 0.102, 5.462], [9.576, 0.536, 9.636], [0.106, 6.424, 12.097], [6.301, 7.088, 10.175], [1.048, 9.253, 6.225], [4.401, 6.578, 8.35], [4.345, 3.652, 9.567], [0.268, 1.223, 5.421], [5.68, 1.016, 12.472], [9.171, 1.807, 7.407], [7.974, 6.078, 5.293], [5.671, 2.614, 11.935], [6.774, 4.021, 6.271], [9.333, 6.546, 8.034], [8.09, 0.154, 11.901], [2.059, 8.61, 8.539], [9.735, 8.756, 11.02], [5.366, 3.629, 8.352], [9.401, 6.563, 9.661], [2.837, 3.448, 8.912], [5.13, 7.681, 9.254], [8.251, 4.642, 6.071], [4.352, 4.978, 10.522], [8.079, 6.973, 12.003], [7.223, 3.001, 11.948], [6.03, 10.327, 8.476], [4.247, 4.987, 6.308], [6.348, 0.09, 10.027], [10.263, 1.562, 8.559], [2.482, 8.571, 10.078], [8.074, 7.434, 7.48], [4.642, 2.486, 6.054], [9.298, 1.867, 5.787], [9.106, 3.44, 5.349], [0.006, 0.629, 12.049], [2.879, 0.58, 5.961], [6.478, 10.375, 11.624], [1.592, 5.988, 11.563], [4.71, 0.629, 7.935], [7.489, 8.835, 5.366], [2.182, 0.741, 13.352], [4.408, 0.924, 6.345], [1.851, 7.178, 10.526], [1.637, 0.676, 11.818], [7.22, 0.104, 7.422], [4.389, 5.217, 12.145], [5.75, 8.758, 8.239], [9.016, 5.047, 7.46], [2.831, 7.26, 6.405], [2.007, 1.999, 10.992], [2.031, 9.847, 10.986], [1.318, 0.357, 6.341], [1.547, 7.996, 7.132], [1.628, 3.238, 9.998], [2.927, 5.885, 12.493], [1.393, 4.551, 10.874], [7.268, 7.373, 6.046], [4.265, 6.544, 6.728], [6.176, 8.875, 12.1], [5.257, 3.793, 6.74], [1.049, 0.831, 7.878], [6.518, 7.311, 11.769], [5.643, 7.14, 6.086], [7.098, 10.354, 5.81], [4.858, 2.46, 10.533], [4.085, 8.469, 10.22], [0.276, 7.023, 7.414], [9.465, 10.33, 11.07], [5.517, 6.315, 12.553], [0.235, 2.918, 9.267], [8.124, 0.929, 5.149], [9.46, 7.146, 11.179], [6.07, 8.729, 17.349], [0.422, 1.86, 24.421], [0.423, 7.115, 24.419], [5.675, 3.013, 24.842], [7.428, 4.731, 19.329], [3.513, 6.236, 17.373], [9.176, 8.264, 24.844], [9.173, 9.7, 23.315], [5.72, 3.417, 19.392], [9.187, 9.962, 21.195], [2.167, 8.262, 24.845], [7.422, 7.116, 24.424], [7.422, 0.611, 22.834], [3.922, 0.61, 22.832], [2.172, 4.449, 23.322], [5.673, 8.264, 24.851], [9.173, 5.822, 24.792], [4.151, 2.16, 18.999], [5.567, 4.663, 21.112], [2.122, 4.78, 16.808], [5.712, 8.703, 19.496], [2.147, 8.666, 19.368], [7.428, 0.91, 20.739], [7.427, 7.522, 19.292], [7.426, 3.337, 23.028], [3.922, 5.862, 22.837], [0.426, 5.853, 22.839], [2.189, 4.746, 21.124], [0.424, 3.328, 23.03], [3.922, 7.113, 24.423], [5.67, 0.573, 24.789], [2.171, 9.698, 23.314], [7.475, 2.222, 18.975], [0.422, 8.577, 23.021], [2.175, 5.82, 24.793], [5.674, 4.453, 23.318], [4.019, 4.875, 18.912], [3.911, 0.854, 20.63], [0.201, 4.83, 19.09], [5.672, 9.701, 23.32], [9.176, 4.451, 23.321], [7.388, 6.119, 20.768], [5.718, 9.974, 21.127], [9.158, 2.01, 20.978], [9.115, 3.493, 19.513], [5.72, 2.008, 20.911], [2.17, 3.01, 24.85], [2.18, 10.043, 15.912], [3.923, 3.336, 23.033], [9.074, 3.949, 17.222], [7.752, 1.902, 15.851], [0.451, 6.007, 20.752], [0.435, 9.954, 19.167], [9.171, 0.57, 24.788], [3.923, 8.584, 23.034], [0.422, 0.603, 22.836], [6.006, 3.845, 17.154], [1.79, 2.219, 16.182], [7.421, 5.863, 22.84], [2.13, 9.914, 21.15], [9.137, 8.607, 19.639], [9.173, 3.012, 24.847], [5.671, 5.822, 24.792], [3.885, 9.87, 19.236], [7.423, 1.867, 24.417], [0.407, 0.819, 20.686], [7.422, 8.584, 23.033], [2.171, 0.568, 24.786], [3.921, 1.863, 24.418], [3.918, 6.016, 20.705], [5.606, 7.236, 20.97], [2.668, 4.068, 14.154], [7.54, 10.079, 19.204], [7.679, 4.232, 14.678], [9.159, 7.164, 21.088], [10.458, 2.003, 18.824], [2.117, 1.886, 20.66], [0.42, 5.594, 14.947], [9.222, 4.671, 21.21], [10.214, 0.406, 15.193], [9.24, 8.687, 17.482], [9.02, 0.448, 17.441], [2.246, 7.241, 20.776], [4.883, 6.608, 15.957], [10.247, 6.603, 17.138], [7.725, 6.273, 16.604], [7.021, 8.284, 14.744], [4.108, 7.376, 18.973], [7.556, 3.66, 16.321], [4.821, 3.76, 12.762], [0.297, 7.437, 19.264], [1.434, 0.805, 15.098], [8.596, 2.187, 13.531], [1.322, 4.099, 15.143], [2.098, 3.227, 18.756], [6.503, 7.486, 16.153], [0.184, 2.912, 14.299], [2.061, 7.543, 17.442]]}, "structure_after_r2SCAN": {"cell_angstrom": [10.5, 10.5, 30.0], "elements": "O O O O O O Si O O O O Si O Si O O O O O O Si Si O O O Si O O Si Si O O Si O O O Si Si O O O Si O Si O Si O O O O O Si Si Si O O Si Si O Si O Si O Si O O O Si O O O Si O Hf Hf O O Hf O Hf Hf O O Hf O O Hf O O O O O Hf Hf Hf O O O O O O Hf O Hf O O O Hf O Hf O Hf Hf Hf O O Hf O O O O O O Hf O O O O O O O O Hf O O O Hf Hf O O Hf Hf O O O O O O O O O O O Pm O O Pm O O O Mo O O Mo Pm Mo Pm Mo O O", "tags": "01110010100100101010101110010100001011001011010001100111001001001101110112221122112222222111111122212222122211122111112121111222112112212122211111111111111111111111111111", "positions_angstrom": [[5.513, 0.102, 5.462], [9.566, 0.522, 9.617], [0.113, 6.421, 12.094], [6.287, 7.067, 10.182], [1.048, 9.253, 6.225], [4.401, 6.578, 8.35], [4.351, 3.624, 9.578], [0.268, 1.223, 5.421], [5.652, 0.954, 12.464], [9.171, 1.807, 7.407], [7.974, 6.078, 5.293], [5.719, 2.561, 11.951], [6.774, 4.021, 6.271], [9.333, 6.546, 8.034], [8.088, 0.081, 11.899], [2.059, 8.61, 8.539], [9.743, 8.731, 10.977], [5.366, 3.629, 8.352], [9.406, 6.539, 9.654], [2.837, 3.448, 8.912], [5.134, 7.681, 9.259], [8.251, 4.642, 6.071], [4.323, 4.943, 10.536], [8.081, 6.947, 11.987], [7.282, 2.85, 11.988], [6.03, 10.327, 8.476], [4.247, 4.987, 6.308], [6.366, 0.072, 10.021], [10.263, 1.562, 8.559], [2.494, 8.588, 10.08], [8.074, 7.434, 7.48], [4.642, 2.486, 6.054], [9.298, 1.867, 5.787], [9.106, 3.44, 5.349], [-0.011, 0.605, 12.033], [2.879, 0.58, 5.961], [6.467, 10.335, 11.619], [1.603, 5.981, 11.58], [4.71, 0.629, 7.935], [7.489, 8.835, 5.366], [2.186, 0.612, 13.339], [4.408, 0.924, 6.345], [1.909, 7.198, 10.587], [1.629, 0.672, 11.827], [7.22, 0.104, 7.422], [4.382, 5.153, 12.164], [5.75, 8.758, 8.239], [9.016, 5.047, 7.46], [2.831, 7.26, 6.405], [1.995, 2.028, 11.039], [2.023, 9.887, 10.926], [1.318, 0.357, 6.341], [1.547, 7.996, 7.132], [1.63, 3.241, 10.008], [2.909, 5.792, 12.536], [1.373, 4.581, 10.828], [7.268, 7.373, 6.046], [4.265, 6.544, 6.728], [6.168, 8.838, 12.096], [5.257, 3.793, 6.74], [1.049, 0.831, 7.878], [6.511, 7.274, 11.786], [5.643, 7.14, 6.086], [7.098, 10.354, 5.81], [4.908, 2.445, 10.531], [4.097, 8.499, 10.204], [0.276, 7.023, 7.414], [9.463, 10.302, 11.047], [5.498, 6.271, 12.536], [0.234, 2.906, 9.28], [8.124, 0.929, 5.149], [9.462, 7.126, 11.174], [5.904, 8.242, 17.248], [0.258, 1.335, 24.306], [0.259, 6.59, 24.304], [5.511, 2.488, 24.727], [7.267, 4.267, 19.217], [3.361, 5.8, 17.298], [9.012, 7.74, 24.728], [9.01, 9.175, 23.2], [5.565, 2.93, 19.28], [9.032, 9.469, 21.084], [2.004, 7.738, 24.73], [7.258, 6.591, 24.309], [7.258, 0.086, 22.719], [3.758, 0.086, 22.717], [2.009, 3.924, 23.207], [5.509, 7.739, 24.736], [9.009, 5.297, 24.677], [3.947, 1.734, 18.932], [5.408, 4.17, 20.999], [1.943, 4.353, 16.848], [5.543, 8.222, 19.379], [1.983, 8.199, 19.268], [7.296, 0.418, 20.618], [7.255, 7.058, 19.207], [7.262, 2.812, 22.912], [3.759, 5.337, 22.722], [0.262, 5.329, 22.724], [2.023, 4.233, 20.966], [0.26, 2.803, 22.915], [3.758, 6.588, 24.308], [5.506, 0.048, 24.674], [2.008, 9.173, 23.199], [7.355, 1.758, 18.84], [0.259, 8.053, 22.906], [2.011, 5.296, 24.678], [5.51, 3.928, 23.203], [3.871, 4.431, 18.81], [3.761, 0.392, 20.517], [0.028, 4.425, 18.981], [5.508, 9.176, 23.205], [9.012, 3.926, 23.206], [7.222, 5.633, 20.668], [5.588, 9.486, 20.99], [9.008, 1.526, 20.865], [8.97, 3.031, 19.409], [5.588, 1.517, 20.78], [2.007, 2.485, 24.735], [2.278, 9.769, 15.819], [3.759, 2.811, 22.918], [8.949, 3.502, 17.168], [7.771, 1.37, 15.776], [0.28, 5.561, 20.657], [0.253, 9.534, 19.01], [9.008, 0.045, 24.672], [3.76, 8.059, 22.919], [0.258, 0.079, 22.721], [5.856, 3.269, 17.059], [1.731, 1.911, 16.199], [7.258, 5.338, 22.724], [1.935, 9.412, 21.019], [8.959, 8.135, 19.528], [9.009, 2.487, 24.732], [5.507, 5.297, 24.677], [3.722, 9.421, 19.127], [7.259, 1.342, 24.302], [0.258, 0.349, 20.583], [7.258, 8.06, 22.918], [2.007, 0.043, 24.671], [3.758, 1.338, 24.303], [3.766, 5.544, 20.613], [5.436, 6.757, 20.866], [2.584, 3.862, 14.16], [7.461, 9.638, 19.044], [7.569, 3.729, 14.679], [8.99, 6.68, 20.98], [10.373, 1.595, 18.74], [1.963, 1.405, 20.604], [0.298, 5.255, 14.988], [9.062, 4.183, 21.1], [10.228, 0.042, 15.223], [9.122, 8.209, 17.369], [9.039, -0.029, 17.404], [2.092, 6.752, 20.675], [4.784, 6.054, 15.912], [10.114, 6.165, 17.11], [7.658, 5.85, 16.538], [6.83, 7.751, 14.625], [3.923, 6.938, 18.885], [7.445, 3.099, 16.305], [4.851, 3.707, 12.764], [0.153, 7.013, 19.197], [1.429, 0.522, 15.095], [8.594, 1.908, 13.572], [1.238, 3.775, 15.152], [1.942, 2.873, 18.85], [6.378, 6.99, 16.076], [0.143, 2.562, 14.271], [1.884, 7.088, 17.328]]}, "notes_on_the_results": {"known_limit": "Where our DFT code holds a lanthanide's 4f shell in the core, it uses pslibrary's PAW files with an added f projector. That projector was set by agreement with VASP, so a repeat in VASP isn't wholly independent. "}, "run_times": ["melt and quench of 2 cells with the learned potential PET-MAD, 64 runs (170 atoms): 2,472 to 7,018 s each on 4 vCPUs (AMD EPYC, Intel Xeon).", "r²SCAN relaxation in our DFT code, 126 runs (170 atoms): 130 to 1,284 s each on 16 vCPUs (AMD EPYC, Intel Xeon).", "HSE06 single point in our DFT code, 4 runs (170 atoms): 498 to 1,972 s each on 16 vCPUs (AMD EPYC, Intel Xeon)."]}